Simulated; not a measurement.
{"formula": "KAuI2Br2", "space_group": "P2_1/c", "property": "orbital make-up of the electronic states", "method": {"name": "r²SCAN+rVV10, with Löwdin's projections of the states", "program": "our DFT code", "known_error": "In our tests on 61 crystals, our DFT code and VASP agreed within 0.05 eV on a centre and 1 point on a share nine times in ten, but another choice of orbitals often changes a share by 10 to 60% of itself, and typically moves a centre by 0.1 eV, or by 0.3 for an early metal's d and 0.7 for a metal's p."}, "notes": ["Our DFT code projects the states on free atoms' orbitals, made orthogonal by Löwdin's method, and our own script averages over energy, so counts and shares are approximate.", "A shell's centre is the mean energy of the middle 80% of its filled states, over all its element's atoms, and its marks are the means around their 10% and 90% points. Its count includes its share of the bonds, so a formally empty shell has one too.", "Energies are from the valence-band top, and states are counted down to −12 eV, or −17 for K 3p, I 5p and Br 4p. A shell may have gaps between its marks, so its centre is a mean and needn't be a level. Weight in a distant band can pull a mark far out, and the centre too.", "The shares of the highest filled and the lowest empty state are means over any states that are degenerate with them. Those within 0.3 eV can differ, since a flatter band nearby can outweigh that state.", "The rest of the states lies in shells that aren't named, such as most elements' outer s, or in no orbital, as between the atoms. Most metals' empty p shells aren't projected on, so their neighbours' counts and shares take in part of that weight.", "These states are calculated without spin–orbit coupling, which would split Au 5d, Br 4p and I 5p.", "The remaining notes are on the crystal's structure and ground state.", "In our tests on compounds of Rh, Ir, Pd, Pt or Au with oxygen or a halogen, the gap in r²SCAN+rVV10 was typically 30 to 50% narrower than HSE06's, which may itself be too wide.", "With spin–orbit coupling a gap in r²SCAN+rVV10 is usually too narrow, so it needn't be nearer the real one than the gap without."], "values": {"filled_shells": {"K 3p": {"electrons_per_atom": 6.0, "centre_eV": -12.78, "lower_mark_eV": -12.8, "upper_mark_eV": -12.7}, "Au 5d": {"electrons_per_atom": 9.3, "centre_eV": -4.03, "lower_mark_eV": -5.3, "upper_mark_eV": -1.8}, "I 5p": {"electrons_per_atom": 5.3, "centre_eV": -1.47, "lower_mark_eV": -4.2, "upper_mark_eV": -0.3}, "Br 4p": {"electrons_per_atom": 5.4, "centre_eV": -1.99, "lower_mark_eV": -4.5, "upper_mark_eV": -0.7}}, "shares_within_0.3_eV_of_the_valence_band_top_percent": {"I 5p": 84, "Br 4p": 10, "Au 5d": 4, "the rest": 2}, "shares_within_0.3_eV_of_the_conduction_band_bottom_percent": {"I 5p": 43, "Br 4p": 31, "Au 5d": 23, "the rest": 3}, "shares_of_the_highest_filled_state_percent": {"I 5p": 87, "Br 4p": 7, "Au 5d": 5, "the rest": 2}, "shares_of_the_lowest_empty_state_percent": {"Br 4p": 37, "I 5p": 35, "Au 5d": 25, "the rest": 3}}, "structure": {"cell": {"a": 7.205, "b": 6.463, "c": 10.137, "beta": 118.6}, "sites": [["K", "2a", 0, 0, 0], ["Au", "2d", 0.5, 0, 0.5], ["I", "4e", 0.4539, 0.1791, 0.8225], ["Br", "4e", 0.1146, 0.553, 0.8674]], "relaxed_in": "r²SCAN+rVV10", "starting_structure": "a calculated one, made by putting other elements into a structure from the Materials Project or the Crystallography Open Database and relaxing it with the learned potential PET-OMat"}, "ground_state": {"method": "r²SCAN+rVV10", "program": "our DFT code", "energy_above_hull_meV_per_atom": 9, "magnetic_order": "none"}, "notes_on_the_results": {"notes": ["The highest energy at which K 3p holds most of the states is −12.71 eV, and the next band begins 0.30 eV above that."]}, "run_times": {"this_property": ["Our DFT code, r²SCAN+rVV10 single point with density of states (12 atoms, 48 k-points, 504-point k-mesh for the density of states): 55 s on 16 vCPUs (Intel Xeon)."]}}